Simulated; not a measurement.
{"formula": "Ti3Ni2Al3", "space_group": "P-62m", "property": "Bader charges", "method": {"name": "r²SCAN, with Bader's analysis of the density", "program": "our DFT code", "known_error": "In our tests on over 100 crystals, our DFT code's and VASP's mean charges of an element differed by 0.01 e in the median, and by about 0.3 e at most, in perchlorates, where our DFT code's match a calculation with all the electrons."}, "notes": ["A Bader charge is not an oxidation state: in a salt it's usually smaller, and in an alloy it also counts how the atoms share the space.", "Our own script averages the atoms' charges, and gives any maximum of the density on a bond between two like atoms of a non-metal or metalloid to those atoms.", "Electrons between the atoms, as in an electride, count as an atom's unless the density has a maximum there."], "values": {"mean_charges_e": {"Ti": 1.26, "Ni": -1.88, "Al": -0.01}, "mean_basin_volumes_Å3": {"Ti": 10.7, "Ni": 18.7, "Al": 16.1}}, "structure": {"cell": {"a": 6.713, "c": 3.016}, "sites": [["Ti", "3f", 0.4151, 0, 0], ["Ni", "2d", "1/3", "2/3", 0.5], ["Al", "3g", 0.7645, 0, 0.5]], "relaxed_in": "r²SCAN", "starting_structure": "a calculated one from the Alexandria database"}, "ground_state": {"method": "r²SCAN", "program": "our DFT code", "energy_above_hull_meV_per_atom": 59, "magnetic_order": "none"}, "run_times": {"this_property": ["Our DFT code, r²SCAN single point with Bader charges (8 atoms, 1,024 k-points): 34 s on 4 vCPUs (AMD EPYC)."]}}